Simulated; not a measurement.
{"formula": "Zr3Ag", "space_group": "Pm-3n", "property": "plasma frequency and Fermi velocity", "method": {"name": "r²SCAN", "program": "The DFT code and BoltzTraP2 26.3.1", "known_error": "In our tests on 28 metals, its plasma frequencies missed the measured ones by 13% in the median and were mostly too high, most of all in the magnets Fe and FeSn, at 1.7 and 2.6 times the measured."}, "notes": ["BoltzTraP2 interpolated the bands from 330 irreducible k-points. The sums over the Fermi surface are at 300 K, without spin–orbit coupling. The plasma frequency is Drude's, unscreened. All electrons are taken to have one mean free path λ, which isn't calculated. Correlations that make electrons heavier are left out."], "structure": {"cell": {"a": 5.547}, "sites": [["Zr", "6c", 0.25, 0, 0.5], ["Ag", "2a", 0, 0, 0]], "relaxed_in": "r²SCAN", "starting_structure": "a calculated one from the Alexandria database"}, "values": {"plasma_frequency_eV": 3.93, "rms_fermi_velocity_1e5_m_per_s": 3.11, "resistivity_times_mean_free_path_1e-16_ohm_m2": 11.3}, "ground_state": {"method": "r²SCAN", "program": "dft", "energy_above_hull_meV_per_atom": 65, "magnetic_order": "none"}, "notes_on_the_results": {"notes": ["On their own k-mesh, these sums have 1.30 states per eV and atom at the Fermi level."]}, "run_times": {"this_property": ["r²SCAN single point with band energies, 4 runs (8 atoms, 256 k-points): from 9 s (bands at 28 k-points) to 31 s (bands at 140 k-points) on 4 vCPUs (Intel Xeon), summing to 79 s.", "r²SCAN single point with band energies, 5 runs (8 atoms, 256 k-points): from 10 s (bands at 330 k-points) to 23 s (bands at 320 k-points) on 16 vCPUs (Intel Xeon), summing to 87 s.", "BoltzTraP2, band interpolation and Boltzmann transport, 4 runs (8 atoms): from 5 s (7 bands, 28 irreducible k-points) to 8 s (8 bands, 330 irreducible k-points) on 4 vCPUs (Intel Xeon), summing to 24 s.", "Together these used 30 vCPU-minutes."]}}